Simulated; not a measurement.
{"reaction": "Nb(O)Me3 → Nb(O)Me2 + Me", "what": "Loss of Me from trimethyloxoniobium as a radical, in the gas", "ligands": {"Me": "methyl"}, "about": "Each species is calculated as one uncharged molecule in vacuum, in its lowest form found, whatever its form in a real solid, liquid or vapour. Molecules are chosen to fill series, and some have never been made.", "series": ["Loss of Me from M(O)Me3 as a radical, in the gas", "Loss of X from Nb(O)X3 as a radical, in the gas"], "method": {"program": "The DFT code, in Gaussian basis sets, with all electrons and scalar relativity (X2C).", "structures": "Shapes, conformers and spins were searched with the learned potential OrbMol-v2. The lowest few of each spin were then relaxed in PBE0-D3(BJ), which also gave the harmonic vibrations. That used x2c-TZVPPall on C and H, and the energies' basis on other atoms.", "energies": "Single points on those structures, each with a search for lower electronic states, in x2c-TZVPPall (quadruple zeta from K on) with added diffuse functions, and with no counterpoise correction. Open shells are unrestricted, and so is a singlet where that lowers it. Each species has the spin that is lowest in ωB97M-V, which is the main method. ωB97M(2) is a double hybrid. Its second-order term can fail badly for a partly filled d shell, above all in the first row.", "CCSD(T)": "On restricted Hartree–Fock orbitals, in x2c-TZVPPall, plus MP2's change on going to x2c-QZVPPall with added diffuse functions. Hf to Hg instead have cc-pwCVTZ-PP and cc-pwCVQZ-PP, with core potentials. The valence is correlated, with any shells just under it, and the rest is frozen. It isn't extrapolated to a complete basis.", "thermal_terms": "An ideal gas at 1 bar, of rigid rotors with PBE0-D3(BJ)'s unscaled harmonic vibrations. The entropy of modes under about 100 cm⁻¹ is damped by Grimme's formula. Only one conformer counts, so entropies and free energies of floppy molecules are rough. All the methods share these terms, and the spin–orbit shift.", "charges_and_bond_orders": "Intrinsic charges and spin populations come from the DFT code's own form of intrinsic atomic orbitals, and bond orders are Wiberg–Mayer indices in similar orbitals.", "spin_orbit_coupling": "Its shift is that of self-consistent two-component PBE0, in a triple-zeta basis with spin–orbit core potentials on heavy atoms. A light degenerate radical has its first-order lowering instead, and a free F, Cl or Br atom has its hydride's shift plus that lowering (an atom's from the DFT code's built-in PBE atom)."}, "check_against_measurements": "This reaction counts as unchecked, as the check had too few cases like it. On 30 measured transition metals' bond enthalpies (nearly all to F, Cl or methyl, and none of them to Zr or Hf), ωB97M-V is off by a mean of 18 kJ/mol (4.8%), and passes the marks that were set beforehand.", "check_of_the_search": "Of 139 random reactions that were searched again, with 2.5 times the effort and other random starts, 0 of 263 species and 2 of 32 saddles came out over 4 kJ/mol lower. The largest fall in a barrier was 41 kJ/mol (13%). The reaction enthalpies moved by a mean of 0.1 kJ/mol (0.04%). That leaves out 1 whose repeat hadn't ended.", "doubts": ["Some of these results are doubtful; see the notes after them."], "products_less_reactants": {"enthalpy_at_298_K_kJ_per_mol": {"ωB97M-V": 302.7, "PBE0-D3(BJ)": 297.1, "r²SCAN-D4": 288.4, "ωB97M(2)": 305.5, "CCSD(T)": 303.0}, "agreement": "The 5 values agree on its sign. They span 17 kJ/mol, or 6% of ωB97M-V's.", "its_parts_kJ_per_mol": {"ωB97M-V electronic energy": 313.5, "spin–orbit shift": -0.1, "PBE0-D3(BJ) zero-point energy": -13.5, "heating to 298 K": 2.7}, "PBE0-D3(BJ)_entropy_at_298_K_J_per_mol_K": 147, "ωB97M-V_Gibbs_energy_at_1_bar_kJ_per_mol": {"298 K": 259, "500 K": 227, "700 K": 195}, "D3(BJ)_dispersion's_part_of_PBE0's_value_kJ_per_mol": 7.9}, "the_broken_bond_in_PBE0-D3(BJ)": {"ligand": "Me", "distances_Å": {"Nb–C": 2.152}, "bond_order": 0.88, "relaxed_force_constant_N_per_m": 210, "ligand's_intrinsic_charge_e": -0.34, "ligand's_Bader_charge_e": -0.46, "electronic_energy_to_part_the_unrelaxed_fragments_kJ_per_mol": 348, "their_relaxation_afterwards_kJ_per_mol": {"the rest": -5, "the ligand": -35}}, "ceilings_on_the_rate": {"method": "A rough ceiling, as no path was searched: the equilibrium constant, times the rate at which the two products would rejoin if every collision of hard spheres 5 Å across did so, and at most kT/h. A barrier to rejoining, a change of spin or the need to line up makes the real rate lower, perhaps by powers of ten. It's the forward rate alone, in the high-pressure limit, so a small molecule at a reactor's pressure can be far slower, and a surface far faster. The rates aren't checked against measurements, and an error of 10 kJ/mol changes one 8-fold at 300 °C. The methods share their entropies, whose error can be tenfold too, and isn't in the spread.", "200 °C": {"log10_of_the_rate_per_s": {"ωB97M-V": -15.5, "PBE0-D3(BJ)": -14.9, "r²SCAN-D4": -13.9, "ωB97M(2)": -15.8, "CCSD(T)": -15.5}, "spread_across_methods_in_powers_of_ten": 1.9, "in_ωB97M-V": {"set_by": "the products' parting", "ΔH_kJ_per_mol": 302, "log10_of_the_prefactor_of_exp(−ΔH/RT)_per_s": 17.8}}, "300 °C": {"log10_of_the_rate_per_s": {"ωB97M-V": -9.6, "PBE0-D3(BJ)": -9.1, "r²SCAN-D4": -8.3, "ωB97M(2)": -9.9, "CCSD(T)": -9.7}, "spread_across_methods_in_powers_of_ten": 1.6, "in_ωB97M-V": {"set_by": "the products' parting", "ΔH_kJ_per_mol": 301, "log10_of_the_prefactor_of_exp(−ΔH/RT)_per_s": 17.8}}, "400 °C": {"log10_of_the_rate_per_s": {"ωB97M-V": -5.5, "PBE0-D3(BJ)": -5.1, "r²SCAN-D4": -4.4, "ωB97M(2)": -5.7, "CCSD(T)": -5.5}, "spread_across_methods_in_powers_of_ten": 1.3, "in_ωB97M-V": {"set_by": "the products' parting", "ΔH_kJ_per_mol": 300, "log10_of_the_prefactor_of_exp(−ΔH/RT)_per_s": 17.8}}}, "species": [{"species": "Nb(O)Me3", "name": "trimethyloxoniobium", "formula": "C3H9NbO", "spin": "singlet", "starts_relaxed": {"by the learned potential": 16, "by DFT, until clearly higher": 1}, "in_PBE0-D3(BJ)": {"bonds_to_the_centre": [{"ligand": "O", "count": 1, "distances_Å": {"Nb–O": 1.683}, "bond_order": 2.12, "relaxed_force_constant_N_per_m": 833, "ligand's_intrinsic_charge_e": -0.51}, {"ligand": "Me", "count": 3, "distances_Å": {"Nb–C": 2.152}, "bond_order": 0.88, "relaxed_force_constant_N_per_m": 210, "ligand's_intrinsic_charge_e": -0.34}], "angles_degrees": {"C–Nb–C": [112], "C–Nb–O": [106]}, "centre's_charge_e": {"intrinsic": 1.52, "Bader": 2.31}, "dipole_moment_D": 2.74, "highest_filled_level_eV": -8.07, "orbital_gap_eV": 6.44, "zero_point_energy_kJ_per_mol": 278.2, "entropy_at_298_K_J_per_mol_K": 406, "strongest_harmonic_infrared_bands_[cm⁻¹,km/mol]": [[550, 120], [604, 67], [1034, 189], [1174, 31], [1413, 32]], "atoms_Å": "Nb 0.000 0.000 0.000; O -0.958 -1.275 0.538; C 1.747 -0.888 -0.889; H 2.442 -0.107 -1.219; H 1.472 -1.496 -1.757; H 2.265 -1.540 -0.180; C -1.182 1.087 -1.432; H -2.136 1.408 -1.002; H -0.637 1.974 -1.774; H -1.406 0.461 -2.301; C 0.473 1.178 1.737; H -0.437 1.561 2.209; H 1.004 0.578 2.483; H 1.106 2.028 1.459"}}, {"species": "Nb(O)Me2", "name": "dimethyloxoniobium", "formula": "C2H6NbO", "spin": "doublet", "⟨S²⟩_in_ωB97M-V": 0.753, "starts_relaxed": {"by the learned potential": 16, "by DFT, until clearly higher": 1}, "in_PBE0-D3(BJ)": {"bonds_to_the_centre": [{"ligand": "O", "count": 1, "distances_Å": {"Nb–O": 1.68}, "bond_order": 2.17, "relaxed_force_constant_N_per_m": 832, "ligand's_intrinsic_charge_e": -0.51}, {"ligand": "Me", "count": 2, "distances_Å": {"Nb–C": 2.147}, "bond_order": 0.89, "relaxed_force_constant_N_per_m": 196, "ligand's_intrinsic_charge_e": -0.35}], "angles_degrees": {"C–Nb–C": [116], "C–Nb–O": [109]}, "centre's_charge_e": {"intrinsic": 1.22, "Bader": 1.88}, "centre's_intrinsic_spin_population": 1.07, "dipole_moment_D": 3.11, "highest_filled_level_eV": -5.73, "orbital_gap_eV": 3.78, "zero_point_energy_kJ_per_mol": 186.5, "entropy_at_298_K_J_per_mol_K": 359, "strongest_harmonic_infrared_bands_[cm⁻¹,km/mol]": [[378, 30], [489, 25], [581, 38], [593, 30], [1030, 197]], "atoms_Å": "Nb 0.000 0.000 0.000; O -0.466 -0.803 1.400; C 2.144 0.102 -0.059; H 2.645 -0.169 0.870; H 2.509 1.080 -0.391; H 2.431 -0.637 -0.828; C -1.029 1.882 -0.096; H -1.532 2.181 0.823; H -0.381 2.698 -0.431; H -1.802 1.732 -0.871"}}, {"species": "Me", "name": "methyl radical", "formula": "CH3", "smiles": "[CH3]", "spin": "doublet", "⟨S²⟩_in_ωB97M-V": 0.753}], "notes_on_the_results": {"doubts": ["In PBE0-D3(BJ), Nb(O)Me3 keeps 1 stray imaginary mode, of up to 47i cm⁻¹, which pushing the atoms that way didn't remove."]}, "run_times": ["search over shapes, conformers and spins, with the learned potential OrbMol-v2, 3 runs (4 to 14 atoms): 14 to 46 s each on 4 vCPUs (AMD EPYC).", "PBE0-D3(BJ) relaxations and vibrations, in the DFT code, 3 runs (4 to 14 atoms): 14 to 244 s each on 4 vCPUs (AMD EPYC, Intel Xeon).", "single points in four functionals, with PBE0's charges and bond orders, in the DFT code, 3 runs (4 to 14 atoms): 15 to 141 s each on 4 vCPUs (AMD EPYC).", "PBE0 single points without and with spin–orbit coupling, in the DFT code, 3 runs (4 to 14 atoms): 3 to 42 s each on 4 vCPUs (AMD EPYC).", "CCSD(T) in a triple-zeta basis, and MP2 in a quadruple-zeta one, in the DFT code, 2 runs (10 to 14 atoms): 61 to 109 s each on 16 vCPUs (AMD EPYC).", "CCSD(T) in a triple-zeta basis, and MP2 in a quadruple-zeta one, in the DFT code (4 atoms): 4 s on 4 vCPUs (AMD EPYC).", "PBE0-D3(BJ) single points of the two unrelaxed fragments, in the DFT code (10 atoms): 12 s on 4 vCPUs (AMD EPYC)."]}